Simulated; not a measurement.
{"formula": "Sr2MgBiSb", "space_group": "Cmc2_1", "property": "lattice thermal conductivity", "of": {"temperature_K": 600}, "method": {"name": "the phonons' Boltzmann equation with three-phonon, four-phonon and isotope scattering, and wave-like tunnelling between branches, on forces from r²SCAN+rVV10", "program": "The DFT code, phono3py 4.13 and FourPhonon 1.3, with our own scripts for the force constants", "known_error": "In our test of r²SCAN near 300 K on 44 crystals that are bonded in three dimensions, it lay typically 13% above single crystals' measured values and 50% above polycrystals', and one in ten was off by a factor of 2."}, "notes": ["The crystal is taken as perfectly ordered, and any mixing of its elements on one kind of site, as in a solid solution, would usually lower the conductivity, and greatly if their masses differ widely.", "The conductivity is a mean over directions, for the perfect lattice as it is at 0 K, whether or not that survives to this temperature.", "The force constants were fitted to the forces in 142 randomly displaced supercells, with Born charges found by perturbation theory with r²SCAN.", "The strongest bonds set the cubic forces' share, which says little of a loosely held atom.", "The carriers' medians are weighted by the heat that each mode carries, and that of the free path needn't be the product of the other two. These medians follow whichever modes still carry the heat, so more scattering can raise them.", "Branches are counted from the lowest at each wavevector.", "The phonons' mesh has 810 wavevectors, and a listed mode's share of the heat is that of all its equivalent wavevectors together. The modes nearest Γ also stand for the longer waves that the mesh misses, so their shares, and those of the lowest frequencies, depend on the mesh.", "Tunnelling between branches is in the conductivity, and is left out of the shares of the heat and of the medians.", "An element's sites are numbered in the order in which the structure lists them.", "Wavevectors q are in the reciprocal axes of the conventional cell. After ≡ comes the shortest equivalent one.", "The vibrations are calculated without spin–orbit coupling, which can shift them with such heavy atoms.", "The remaining notes are on the crystal's structure and ground state.", "Without spin–orbit coupling, the gap in r²SCAN+rVV10 of a compound of Pb, Bi or Po can be far wider than the real one, as it is in PbTe and Bi₂Te₃.", "With spin–orbit coupling a gap in r²SCAN+rVV10 is usually too narrow, so it needn't be nearer the real one than the gap without."], "structure": {"cell": {"a": 4.802, "b": 17.878, "c": 8.069}, "sites": [["Sr", "4a", 0, 0.0297, 0], ["Sr", "4a", 0, 0.2056, 0.3367], ["Mg", "4a", 0, 0.4046, 0.1571], ["Bi", "4a", 0, 0.4336, 0.7879], ["Sb", "4a", 0, 0.1708, 0.7431]], "relaxed_in": "r²SCAN+rVV10", "starting_structure": "a calculated one from the Open Quantum Materials Database"}, "values": {"conductivity_W_per_m_K": 0.92, "conductivity_by_axis_W_per_m_K": {"a": 1.2, "b": 0.73, "c": 0.84}, "isotopically_pure_conductivity_W_per_m_K": 0.92, "conductivity_in_100_nm_grains_W_per_m_K": 0.74, "conductivity_by_axis_within_one_100_nm_grain_W_per_m_K": {"a": 0.95, "b": 0.57, "c": 0.7}, "frequency_below_which_heat_is_carried_in_100_nm_grains_cm-1": {"50%": 38, "90%": 86}, "percent_of_heat_by_the_lowest_three_branches_in_100_nm_grains": 68, "lattice_thermal_diffusivity_mm2_per_s": 0.77, "isochoric_heat_capacity_MJ_per_m3_K": 1.19, "heat_carriers": {"median_free_path_nm": 14, "median_speed_km_per_s": 1.6, "median_lifetime_ps": 7.4, "percent_of_heat_capacity_that_carries_half_the_heat": 1.1}, "frequency_below_which_heat_is_carried_cm-1": {"50%": 32, "90%": 81}, "percent_of_heat_by_frequency_cm-1": {"0 to 20": 24, "20 to 30": 22, "30 to 40": 17, "40 to 50": 10, "50 to 60": 8, "60 to 70": 4, "70 to 80": 4, "80 to 90": 3, "90 to 100": 2, "over 100": 5}, "percent_of_heat_by_branch": {"1": 26, "2": 21, "3": 27, "4": 3, "5": 3, "6": 3, "7 to 30": 17}, "modes_that_carry_the_most_heat": [{"branch": 3, "at": "q = (1/15, 0, 0)", "equivalent_wavevectors": 2, "frequency_cm-1": 18, "speed_km_per_s": 3.7, "lifetime_ps": 43, "percent_of_heat": 3.5}, {"branch": 3, "at": "q = (0, 1/3, 0)", "equivalent_wavevectors": 2, "frequency_cm-1": 20, "speed_km_per_s": 3.2, "lifetime_ps": 28, "percent_of_heat": 2.5}, {"branch": 3, "at": "q = (0, 1/3, 1/9)", "equivalent_wavevectors": 4, "frequency_cm-1": 24, "speed_km_per_s": 2.9, "lifetime_ps": 23, "percent_of_heat": 2.4}, {"branch": 3, "at": "q = (0, 0, 1/9)", "equivalent_wavevectors": 2, "frequency_cm-1": 13, "speed_km_per_s": 2.6, "lifetime_ps": 60, "percent_of_heat": 2.4}, {"branch": 1, "at": "q = (1/15, 0, 1/9)", "equivalent_wavevectors": 4, "frequency_cm-1": 11, "speed_km_per_s": 1.6, "lifetime_ps": 83, "percent_of_heat": 2.3}, {"branch": 3, "at": "q = (1/15, 0, 1/9)", "equivalent_wavevectors": 4, "frequency_cm-1": 24, "speed_km_per_s": 3.6, "lifetime_ps": 16, "percent_of_heat": 2.2}, {"branch": 2, "at": "q = (1/15, 1/3, 1/9)", "equivalent_wavevectors": 8, "frequency_cm-1": 18, "speed_km_per_s": 1.9, "lifetime_ps": 26, "percent_of_heat": 2.1}, {"branch": 3, "at": "q = (1/15, 1/3, 1/9)", "equivalent_wavevectors": 8, "frequency_cm-1": 32, "speed_km_per_s": 3.3, "lifetime_ps": 7.7, "percent_of_heat": 1.8}], "heat_capacity_weighted_anharmonic_linewidth_percent_of_frequency": 3.7, "cubic_forces_at_classical_thermal_displacements_percent_of_harmonic": 27, "four_phonon_percent_of_heat_carrying_phonons_scattering": 11, "tunnelling_percent_of_conductivity": 11}, "ground_state": {"method": "r²SCAN+rVV10", "program": "dft", "energy_above_hull_meV_per_atom": 1, "magnetic_order": "none"}, "notes_on_the_results": {"notes": ["The conductivity would be 12% higher without four-phonon scattering, and unchanged in the relaxation-time approximation.", "Our own correction for the longest sound waves, which phono3py's mesh samples poorly, gives 11% of the conductivity.", "The grains' walls are taken to scatter every phonon. The conductivity in grains includes 0.11 W/(m K) of tunnelling, which was calculated again with the walls' scattering added to the modes' widths. The values by axis within one grain include tunnelling.", "Tunnelling isn't calculated again for the mean values without four-phonon scattering and with one isotope of each element, but is held at 0.11 W/(m K).", "By the fitted force constants, the lowest optical mode at Γ is 49 cm⁻¹, moving the atoms mostly along b, with 57% of its kinetic energy on Bi, 24% on Sr (15% on Sr2) and 18% on Sb; and the lowest mode of the waves that double the cell, at q = (1, 0, 1/2) ≡ (0, 1, 1/2), is 25 cm⁻¹, with 44% of its kinetic energy on Sr (32% on Sr2 and 12% on Sr1), 33% on Sb and 21% on Bi. Under 40 cm⁻¹ the fit can be off by tens of cm⁻¹, and can hide a weak instability. A mode can be low because its atoms are heavy, so these shares needn't show which atom is held most loosely.", "A separate calculation of its harmonic spectrum, by frozen waves, found no imaginary mode at its own wavevectors."]}, "run_times": {"this_property": ["Drawing of randomly displaced supercells: 1 s on 4 vCPUs (Intel Xeon).", "r²SCAN+rVV10 single point, 146 runs: from 6 s (40 atoms, 4 k-points) to 31 s (50 atoms, 2×2×2 k-mesh) on 16 vCPUs (AMD EPYC), summing to 32 min.", "r²SCAN DFPT permittivity and Born charges with their ground state (10 atoms, 80 k-points, further k-points of its own for the field's response): 59 s on 16 vCPUs (AMD EPYC).", "phono3py and FourPhonon, phonon Boltzmann transport with three-phonon scattering and randomly sampled four-phonon processes, after a fit of force constants to given forces (10 atoms, 810 three-phonon q-points): 3.4 min on 16 vCPUs (Intel Xeon).", "Together these used 9.7 vCPU-hours."]}}